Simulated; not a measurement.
{"formula": "Na4WO2N2", "space_group": "P-1", "property": "refractive index and optical absorption", "method": {"name": "r²SCAN by independent particles, moved to HSE06's gap, without excitons, local fields, phonons or spin–orbit coupling", "program": "dft", "known_error": "In our tests on 54 crystals with direct gaps over 1.2 eV, it missed the refractive index measured below the gap by 3% on average, while Abbe numbers were about a quarter too high, and absorption near the edge was often only half the measured."}, "notes": ["If p, d or f levels of W form a band edge, spin–orbit coupling mixes them, which can brighten a weak or forbidden transition, though not one that parity forbids, and can shrink the spread between polarisations.", "The onsets share the error of HSE06's gap. In our tests on 25 oxides of early transition metals to which it gave 2 to 4 eV, HSE06 missed the measured gap, mostly an edge of absorption, by 0.4 eV on average, and was usually too wide.", "The remaining notes are on the crystal's structure and ground state.", "The gap in r²SCAN is typically 20 to 30% too narrow, by our tests."], "values": {"refractive_index_at_long_wavelengths": 1.85, "electronic_permittivity": 3.44, "refractive_index_at_589_nm": 1.91, "refractive_index_at_589_nm_by_polarisation": {"at 33° from b": 1.79, "at 30° from c": 1.9, "at 51° from a": 2.02}, "birefringence_at_long_wavelengths": 0.203, "birefringence_at_589_nm": 0.233, "abbe_number": 22, "onset_of_direct_absorption_at_1_per_μm_eV": 3.59, "onset_above_band_gap_eV": 0.32, "onset_of_direct_absorption_at_10_per_μm_eV": 4.5, "direct_absorption_at_589_nm_per_μm": 0, "efficiency_of_an_ideal_solar_cell_0.5_μm_thick_by_direct_absorption_percent": 1.0}, "structure": {"cell": {"a": 5.842, "b": 5.866, "c": 8.855, "alpha": 83.34, "beta": 71.7, "gamma": 69.67}, "sites": [["Na", "2i", 0.02, 0.2581, 0.4476], ["Na", "2i", 0.1108, 0.7216, 0.1864], ["Na", "2i", 0.2582, 0.2365, 0.0181], ["Na", "2i", 0.446, 0.2412, 0.5957], ["W", "2i", 0.341, 0.7183, 0.7654], ["O", "2i", 0.1435, 0.5126, 0.8174], ["O", "2i", 0.3484, 0.8417, 0.9485], ["N", "2i", 0.2029, 0.9611, 0.6411], ["N", "2i", 0.3426, 0.4556, 0.3528]], "relaxed_in": "r²SCAN", "starting_structure": "a calculated one from the Alexandria database"}, "ground_state": {"method": "r²SCAN", "program": "dft", "energy_above_hull_meV_per_atom": 0, "magnetic_order": "none"}, "notes_on_the_results": {"notes": ["Every transition is moved up by 0.77 eV, which makes the least direct gap 3.33 eV, as in HSE06. The band gap in HSE06 is 3.26 eV, and without phonons nothing is absorbed between the two.", "The transition across r²SCAN's least direct gap, at Γ, is forbidden or nearly so: its Kane energy 2|p|²/m is under 0.01 eV. The first transition at that point whose mean Kane energy is 1 eV or more lies 1.00 eV higher.", "Some polarisation reaches 1 per μm at 3.46 eV, and at 4.19 eV all of them do, a spread of 0.72 eV. The first polarisation lies at 39° from a and the last at 34° from b, 75° apart.", "Up to 10 eV, the mean ε₂, smoothed by 0.1 eV, has peaks of 5.2 at 6.3 eV and 4.8 at 7.8 eV."]}, "run_times": {"this_property": ["HSE06 single point with band energies (18 atoms, 40 k-points, bands at 4 k-points): 33 s on 16 vCPUs (Intel Xeon).", "r²SCAN single point with independent-particle optics (18 atoms, 75 k-points, 139 bands, k·p interpolation between the k-points): 30 s on 16 vCPUs (Intel Xeon).", "r²SCAN single point with independent-particle optics (18 atoms, 75 k-points, 1 k-point for the optics, 40 empty bands): 16 s on 16 vCPUs (Intel Xeon).", "Together these used 21 vCPU-minutes."]}}